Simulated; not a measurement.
{"formula": "Ba3MnU2S9", "space_group": "P-3m1", "property": "electric field gradients and quadrupole couplings", "method": {"name": "r²SCAN+rVV10", "program": "dft", "known_error": "In our tests on 74 crystals, none a known magnet or with a U, 83 quadrupole couplings lay typically 10% from the measured ones, but small ones can be far off, and in four salts with nearly degenerate d orbitals Fe's Mössbauer splittings were mostly 1.6 to 3 times too large."}, "notes": ["The gradients are for atoms at rest. Vzz is the tensor's principal value of largest size. A coupling is the size of eQVzz/h, for the isotope's tabulated quadrupole moment Q (Stone, IAEA, INDC(NDS)-0833, 2021). A site's number counts its element's sites in the structure's order.", "Spin–orbit coupling is left out, which can move the gradients at and beside U. In our tests it moved some heavy elements' by next to nothing, and Bi's in Bi₂Se₃ by over half.", "The gradients are those of the magnetic state, whose order, uneven filling of the orbitals or slight distortion can give a site a gradient or an asymmetry that the structure's symmetry forbids. Where it makes a site's atoms differ, the largest is given. An NQR line leaves out the hyperfine field of that order, which would split it.", "The remaining notes are on the crystal's structure and ground state.", "A partly filled 5f shell has several states in r²SCAN, and a calculation can end in one that is up to 0.1 eV per atom above the lowest, with another gap and another ranking of the magnetic orders.", "The ground state's moments on uranium are the spins alone, without the orbital moments that spin–orbit coupling brings. The real moments on uranium, and their order, may be quite different, or they may vanish.", "r²SCAN puts the filled 5f levels of uranium too high and the empty ones too low, so the real gap may be much wider than r²SCAN's.", "r²SCAN+rVV10 can choose the wrong magnetic order, or give one to a crystal that really has none."], "structure": {"cell": {"a": 7.142, "c": 8.816}, "sites": [["Ba", "1a", 0, 0, 0], ["Ba", "2d", "1/3", "2/3", 0.3438], ["Mn", "1b", 0, 0, 0.5], ["U", "2d", "1/3", "2/3", 0.8188], ["S", "3e", 0.5, 0, 0], ["S", "6i", 0.1621, 0.8379, 0.6618]], "relaxed_in": "r²SCAN+rVV10", "starting_structure": "a calculated one from the Alexandria database"}, "values": {"sites": {"Ba1": {"Vzz_1e21_V_per_m2": -0.163, "asymmetry": 0.0, "isotope": "137Ba", "quadrupole_coupling_size_MHz": 0.93, "highest_NQR_line_MHz": 0.465}, "Ba2": {"Vzz_1e21_V_per_m2": 0.47, "asymmetry": 0.0, "isotope": "137Ba", "quadrupole_coupling_size_MHz": 2.7, "highest_NQR_line_MHz": 1.35}, "Mn": {"Vzz_1e21_V_per_m2": 0.116, "asymmetry": 0.0, "Vzz_axis": "along c", "isotope": "55Mn", "quadrupole_coupling_size_MHz": 0.927, "highest_NQR_line_MHz": 0.278}, "U": {"Vzz_1e21_V_per_m2": null}, "S1": {"Vzz_1e21_V_per_m2": -0.97, "asymmetry": 0.0, "isotope": "33S", "quadrupole_coupling_size_MHz": 1.63, "highest_NQR_line_MHz": 0.813}, "S2": {"Vzz_1e21_V_per_m2": 0.38, "asymmetry": 0.5, "isotope": "33S", "quadrupole_coupling_size_MHz": 0.645, "highest_NQR_line_MHz": 0.336}}}, "ground_state": {"method": "r²SCAN+rVV10", "program": "dft", "energy_above_hull_meV_per_atom": 0, "magnetic_order": "antiferromagnetic"}, "notes_on_the_results": {"notes": ["In 10²¹ V/m², Vzz comes out as −0.34 (asymmetry 0.00) at U. That isn't given as a value, since the f shell may be partly filled, and this calculation can't be relied on for which of its orbitals are filled.", "By Löwdin's projections, Mn's d orbitals hold 5.36 electrons, and dxy + dx²−y² − (dxz + dyz)/2 − dz² is 0.00, with z along the axis of Vzz. These counts move charge from anions to cations, so they compare only between sites with like neighbours, and to about 0.03 electron. A positive imbalance makes Vzz more positive, but uneven p orbitals, which aren't counted, often outweigh it."]}, "run_times": {"this_property": ["r²SCAN+rVV10 single point with electric field gradients (30 atoms, 81 k-points, spin-polarised): 29 s on 16 vCPUs (Intel Xeon).", "r²SCAN+rVV10 single point (30 atoms, 81 k-points, spin-polarised): 79 s on 16 vCPUs (Intel Xeon).", "Together these used 29 vCPU-minutes."]}}